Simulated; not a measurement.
{"material": "amorphous SiO₂/largely crystalline HfO₂ with an oxide layer of 75% Sr and 25% V", "family": "dipole layers between amorphous silica and largely crystalline hafnia", "design": {"dopant": "V", "codopant": "Sr", "share": 75}, "added_cations_1e14_per_cm2": {"Sr": 5.44, "V": 1.81}, "method": "Learned potentials made this structure. NEP89 quenched the two films, and PET-MAD relaxed them, and then, with every mass set to 25 u, melted the middle of the stack at 5000 K, held it at 3200 K for 4.5 ps, cooled it to 1400 K in 9 ps and then to 100 K, and relaxed it. r²SCAN at 500 eV (PAW, Γ point, dipole correction) then relaxed it for up to 12 steps, towards 0.12 eV/Å. Atoms tagged 0 stayed where the potentials put them, and those tagged 2 moved as one body. The undoped stacks' and crystalline oxides' values were calculated beforehand in the DFT code, with the same PAW files. A threshold shift is the vacuum step of a blank, which is the same stack with a layer of HfO₂, less this stack's.", "check_against_measurements": "This method missed its check: for six elements, differences between mean shifts were 0.32 V off, where 0.25 was allowed and predicting no change gives 0.44. That supports a large change's direction, and not its size. The other quantities are unchecked. Measured with Sr alone, in other stacks: the most negative of five caps of unknown dose (Kirsch et al., Applied Physics Letters, 2008), whose shifts were 0.25 to 0.6 V in size (Sivasubramani et al., VLSI Symposium 2007). No measured shift was compared for V.", "limits": "There is no silicon channel, gate metal or fixed charge, and the layer was put at the interface by hand. The potentials have no explicit long-range electrostatics. PET-MAD's energies favour large dipoles more than r²SCAN's do, so it probably exaggerates differences between layers. The slab's free faces can set its gap. The melt's height is fixed by an assumed volume for each oxide, which the added thickness mostly repeats.", "note": "This is one small glass. Its step scatters from glass to glass by 0.6 to 1.2 V, depending on the layer, so only the mean of many is a prediction. A state's shares are as the DFT code divides it among the atoms, and another division would give other shares.", "zero_of_the_shifts": "The blank only adds HfO₂ to HfO₂, which should shift nothing, yet its vacuum step lies 0.26 ± 0.05 V from that of the stack with no layer, for an unknown cause. So the zero of these shifts is unsure by about that much, and those from the blank were mostly more negative than the measured ones.", "threshold_shift_of_all_cells_V": {"mean": -0.966, "standard_error": 0.083, "cells": 128, "mean_from_the_stack_with_no_layer": -0.702}, "r2SCAN": {"vacuum_step_hafnia_less_silica_eV": 0.501, "slab_gap_eV": 2.209, "highest_filled_state_shares": {"Si": 0.0, "O": 0.95, "Hf": 0.04, "Sr": 0.0, "V": 0.0}, "lowest_empty_state_shares": {"Si": 0.0, "O": 0.24, "Hf": 0.02, "Sr": 0.01, "V": 0.73}, "threshold_shift_V": -2.414, "largest_force_left_eV_per_angstrom": 1.015, "dopants": {"Sr": {"effective_coordination_number": 4.21, "oxygen_bond_angstrom": 2.487, "share_of_its_oxygens_on_Si": 0.4, "share_of_its_oxygens_on_Hf": 0.5}, "V": {"effective_coordination_number": 3.85, "oxygen_bond_angstrom": 1.726, "share_of_its_oxygens_on_Si": 0.11, "share_of_its_oxygens_on_Hf": 0.67}}, "Si_O_Si_bridges": 45, "oxygens_on_one_Si": 6, "O_O_bonds": 0}, "structure_from_the_learned_potentials": {"cell_angstrom": [10.5, 10.5, 29.0], "elements": "Si Si O O O O Si Si O Si Si Si O O Si O O O O O Si Si Si O Si Si O O Si Si O Si O O O O O Si Si O O O O O O O O O O O Si O Si O O O Si O O O Si O O O O O O O O Si Si O O O O O O O O Hf Hf O Hf Hf O O Hf O O Hf Hf O O O Hf O O O O O O O Hf O O Hf Hf Hf Hf O O Hf Hf O O O Hf Hf O O O O O O Hf O O Hf Hf O O O O Hf O O Hf O O O Hf O Hf O Sr Sr O V O V O O O O Sr Sr O O O Sr O Sr O", "tags": "0101000101110111110101010110000011101111000110111011010110100001100110101222221122222221122112121212111111122221122122211121221212122111112211111111111111111111111", "positions_angstrom": [[0.085, 1.847, 6.125], [1.06, 8.199, 9.176], [5.733, 1.923, 8.787], [1.419, 4.027, 10.385], [9.48, 2.924, 5.494], [9.494, 8.159, 6.065], [8.336, 3.964, 6.12], [0.452, 10.112, 11.585], [6.788, 7.422, 5.835], [2.9, 3.837, 10.98], [5.949, 1.62, 10.43], [4.797, 10.107, 12.174], [6.843, 3.628, 5.546], [5.377, 6.623, 11.834], [5.022, 8.01, 11.097], [3.277, 5.248, 11.68], [8.908, 6.872, 13.292], [7.295, 0.806, 10.857], [8.656, 5.58, 6.016], [8.099, 6.783, 10.73], [0.212, 9.227, 6.416], [0.019, 3.875, 11.151], [4.4, 2.756, 8.392], [0.198, 2.837, 12.404], [8.275, 7.118, 6.497], [8.753, 7.632, 9.532], [1.239, 9.031, 10.581], [4.267, 8.167, 5.053], [3.259, 9.254, 5.804], [3.869, 7.798, 8.172], [1.657, 8.867, 5.692], [5.261, 3.991, 5.807], [7.194, 2.684, 13.867], [6.109, 9.091, 11.707], [10.139, 9.361, 12.725], [4.216, 2.88, 5.182], [3.756, 8.831, 11.782], [1.595, 2.051, 12.9], [8.61, 5.955, 12.052], [3.764, 3.371, 9.728], [1.594, 2.156, 5.576], [10.28, 0.24, 5.929], [2.362, 7.375, 8.6], [4.815, 7.893, 9.502], [1.599, 0.56, 12.259], [8.092, 7.309, 8.117], [8.498, 1.314, 8.753], [2.865, 2.804, 12.227], [5.99, 2.961, 11.348], [3.715, 9.208, 7.374], [6.569, 3.6, 12.736], [8.518, 9.219, 9.752], [5.203, 6.975, 5.732], [7.656, 4.693, 12.238], [8.313, 3.641, 7.701], [1.554, 2.082, 14.49], [8.572, 0.313, 9.992], [0.012, 2.103, 7.726], [10.334, 7.187, 9.507], [4.516, 6.73, 7.172], [3.172, 1.799, 5.853], [5.078, 5.465, 5.107], [3.427, 1.845, 7.464], [10.125, 5.323, 11.735], [9.477, 3.42, 10.031], [3.462, 0.288, 5.296], [4.916, 3.97, 7.419], [4.869, 0.085, 13.653], [4.709, 0.711, 10.967], [9.313, 2.744, 8.594], [4.418, 5.712, 12.766], [0.502, 9.185, 8.034], [9.287, 9.154, 15.896], [4.316, 4.257, 22.134], [1.839, 2.502, 23.892], [4.648, 6.007, 23.945], [9.898, 2.5, 23.946], [1.84, 6.004, 23.892], [5.373, 4.263, 18.301], [9.333, 5.892, 18.488], [3.205, 9.504, 22.418], [7.088, 9.505, 23.89], [5.793, 7.753, 23.52], [0.542, 4.249, 23.521], [4.316, 0.755, 22.135], [1.788, 7.754, 21.933], [0.541, 7.75, 23.52], [0.38, 9.498, 20.013], [8.839, 2.602, 16.476], [0.544, 0.75, 23.521], [8.456, 9.503, 22.418], [2.938, 7.714, 18.414], [5.44, 7.719, 18.3], [9.568, 0.751, 22.134], [4.186, 2.448, 18.493], [7.038, 7.75, 21.933], [2.91, 2.467, 20.201], [1.839, 9.502, 23.892], [5.332, 0.668, 18.211], [7.09, 6.006, 23.893], [8.004, 4.371, 18.25], [8.076, 0.67, 18.322], [6.755, 4.23, 19.853], [4.164, 2.686, 16.452], [5.664, 6.002, 20.135], [1.56, 7.79, 19.823], [1.462, 4.234, 19.788], [3.205, 6.006, 22.419], [5.791, 0.753, 23.521], [4.647, 9.503, 23.945], [7.086, 2.502, 23.89], [4.223, 9.42, 18.622], [9.372, 9.603, 18.618], [9.899, 6.001, 23.943], [1.788, 4.253, 21.935], [4.138, 5.992, 16.494], [8.455, 2.5, 22.42], [8.456, 6.001, 22.418], [4.645, 2.506, 23.947], [8.184, 9.52, 20.3], [0.399, 2.498, 19.974], [0.086, 0.763, 18.169], [9.566, 4.249, 22.135], [8.168, 2.532, 20.188], [3.206, 2.505, 22.418], [7.038, 0.752, 21.934], [0.11, 4.217, 18.152], [5.79, 4.254, 23.522], [9.372, 2.467, 18.389], [7.036, 4.255, 21.936], [8.192, 5.958, 20.274], [1.788, 0.755, 21.934], [9.567, 7.752, 22.131], [6.828, 7.733, 19.826], [2.849, 0.656, 18.184], [2.906, 5.992, 20.31], [6.733, 0.742, 19.804], [2.834, 4.294, 18.328], [4.317, 7.755, 22.132], [9.898, 9.501, 23.945], [1.512, 0.782, 19.736], [0.389, 6.106, 19.813], [4.22, 6.013, 18.687], [5.654, 9.475, 20.084], [2.344, 4.216, 16.038], [6.598, 3.719, 16.166], [3.573, 6.543, 13.886], [10.328, 7.82, 16.247], [1.124, 7.658, 15.196], [4.411, 7.308, 15.432], [8.303, 7.768, 18.416], [9.539, 6.312, 16.408], [2.948, 9.52, 20.262], [5.637, 2.464, 20.009], [9.365, 1.594, 14.597], [0.991, 7.287, 12.879], [5.987, 7.344, 14.953], [5.289, 4.488, 13.376], [0.337, 8.097, 17.907], [3.454, 0.627, 15.531], [9.99, 0.602, 10.73], [7.701, 8.742, 13.849], [3.998, 8.792, 16.136]]}, "structure_after_r2SCAN": {"cell_angstrom": [10.5, 10.5, 29.0], "elements": "Si Si O O O O Si Si O Si Si Si O O Si O O O O O Si Si Si O Si Si O O Si Si O Si O O O O O Si Si O O O O O O O O O O O Si O Si O O O Si O O O Si O O O O O O O O Si Si O O O O O O O O Hf Hf O Hf Hf O O Hf O O Hf Hf O O O Hf O O O O O O O Hf O O Hf Hf Hf Hf O O Hf Hf O O O Hf Hf O O O O O O Hf O O Hf Hf O O O O Hf O O Hf O O O Hf O Hf O Sr Sr O V O V O O O O Sr Sr O O O Sr O Sr O", "tags": "0101000101110111110101010110000011101111000110111011010110100001100110101222221122222221122112121212111111122221122122211121221212122111112211111111111111111111111", "positions_angstrom": [[0.085, 1.847, 6.125], [1.065, 8.186, 9.153], [5.733, 1.923, 8.787], [1.42, 4.294, 10.306], [9.48, 2.924, 5.494], [9.494, 8.159, 6.065], [8.336, 3.964, 6.12], [0.816, 10.137, 11.592], [6.788, 7.422, 5.835], [2.896, 4.046, 10.899], [6.054, 1.755, 10.432], [4.965, 10.21, 12.209], [6.843, 3.628, 5.546], [5.41, 6.833, 11.957], [5.024, 8.139, 11.096], [3.404, 5.49, 11.389], [8.849, 7.243, 13.194], [7.349, 0.892, 10.928], [8.656, 5.58, 6.016], [8.038, 6.815, 10.684], [0.212, 9.227, 6.416], [0.016, 4.095, 11.056], [4.4, 2.756, 8.392], [0.182, 2.944, 12.194], [8.275, 7.118, 6.497], [8.738, 7.657, 9.525], [1.37, 9.031, 10.498], [4.267, 8.167, 5.053], [3.259, 9.254, 5.804], [3.869, 7.798, 8.172], [1.657, 8.867, 5.692], [5.261, 3.991, 5.807], [7.096, 2.618, 13.479], [6.169, 9.209, 11.559], [11.048, 9.48, 13.016], [4.216, 2.88, 5.182], [3.813, 9.039, 11.783], [1.579, 2.149, 12.626], [8.586, 6.177, 12.084], [3.699, 3.315, 9.718], [1.594, 2.156, 5.576], [10.28, 0.24, 5.929], [2.362, 7.375, 8.6], [4.783, 7.929, 9.515], [1.884, 0.877, 11.663], [8.092, 7.309, 8.117], [8.613, 1.294, 8.885], [2.787, 3.212, 12.313], [6.233, 3.237, 11.032], [3.715, 9.208, 7.374], [6.591, 3.755, 12.53], [8.493, 9.241, 9.709], [5.203, 6.975, 5.732], [7.688, 4.895, 12.372], [8.313, 3.641, 7.701], [1.288, 1.733, 14.142], [8.609, 0.288, 10.128], [0.012, 2.103, 7.726], [10.321, 7.224, 9.532], [4.516, 6.73, 7.172], [3.172, 1.799, 5.853], [5.078, 5.465, 5.107], [3.427, 1.845, 7.464], [10.079, 5.483, 11.74], [9.502, 3.563, 9.947], [3.462, 0.288, 5.296], [4.916, 3.97, 7.419], [5.128, -0.099, 13.757], [4.839, 0.99, 11.21], [9.313, 2.744, 8.594], [4.403, 5.783, 12.678], [0.502, 9.185, 8.034], [8.975, 8.062, 15.874], [3.781, 3.185, 21.68], [1.304, 1.429, 23.438], [4.113, 4.934, 23.491], [9.363, 1.427, 23.492], [1.304, 4.932, 23.438], [4.893, 3.223, 17.884], [8.854, 4.804, 18.112], [2.67, 8.431, 21.964], [6.553, 8.433, 23.436], [5.258, 6.68, 23.066], [0.007, 3.176, 23.067], [3.781, -0.318, 21.681], [1.253, 6.682, 21.479], [0.006, 6.678, 23.066], [-0.127, 8.359, 19.452], [8.42, 1.393, 15.948], [0.009, -0.323, 23.067], [7.921, 8.43, 21.964], [2.444, 6.669, 17.963], [4.929, 6.674, 17.627], [9.033, -0.321, 21.68], [3.665, 1.443, 18.09], [6.503, 6.678, 21.479], [2.358, 1.399, 19.765], [1.304, 8.43, 23.438], [4.837, -0.317, 17.785], [6.555, 4.933, 23.439], [7.558, 3.223, 17.8], [7.563, -0.434, 17.816], [6.27, 3.155, 19.406], [3.609, 1.749, 16.07], [5.159, 5.009, 19.644], [1.058, 6.655, 19.392], [0.941, 3.142, 19.386], [2.67, 4.934, 21.965], [5.256, -0.32, 23.067], [4.112, 8.43, 23.491], [6.551, 1.43, 23.436], [3.663, 8.461, 18.146], [8.863, 8.519, 18.089], [9.364, 4.928, 23.489], [1.253, 3.181, 21.481], [3.716, 4.992, 16.095], [7.92, 1.428, 21.966], [7.92, 4.928, 21.964], [4.11, 1.434, 23.493], [7.654, 8.452, 19.812], [-0.149, 1.426, 19.496], [-0.406, -0.324, 17.72], [9.031, 3.176, 21.681], [7.648, 1.421, 19.712], [2.67, 1.433, 21.964], [6.503, -0.32, 21.48], [-0.336, 3.166, 17.64], [5.255, 3.182, 23.068], [8.871, 1.381, 17.896], [6.501, 3.182, 21.482], [7.669, 4.874, 19.813], [1.253, -0.317, 21.48], [9.032, 6.679, 21.677], [6.315, 6.703, 19.355], [2.336, -0.358, 17.739], [2.396, 4.952, 19.87], [6.231, -0.308, 19.346], [2.36, 3.286, 17.967], [3.782, 6.682, 21.678], [9.363, 8.428, 23.491], [0.987, -0.303, 19.292], [-0.143, 4.944, 19.514], [3.706, 4.94, 18.268], [5.122, 8.383, 19.554], [1.665, 3.594, 15.767], [6.094, 2.522, 15.762], [3.478, 6.417, 13.831], [9.823, 6.528, 15.879], [0.717, 6.237, 14.96], [4.331, 6.55, 15.643], [7.773, 6.664, 17.946], [8.89, 5.146, 15.914], [2.398, 8.477, 19.799], [5.119, 1.425, 19.605], [9.129, 1.332, 13.838], [1.192, 7.154, 12.965], [5.871, 6.474, 15.028], [5.225, 4.466, 13.101], [-0.191, 6.56, 17.548], [2.837, -0.165, 15.108], [9.947, 0.388, 11.04], [7.085, 8.468, 14.396], [3.744, 8.152, 15.942]]}, "run_times": ["melt and quench of 2 cells with the learned potential PET-MAD, 64 runs (163 atoms): 2,560 to 5,248 s each on 4 vCPUs (AMD EPYC, Intel Xeon).", "r²SCAN relaxation, 128 runs (163 atoms): 107 to 1,574 s each on 16 vCPUs (AMD EPYC, Intel Xeon).", "HSE06 single point, 4 runs (163 atoms): 439 to 1,027 s each on 16 vCPUs (AMD EPYC, Intel Xeon)."]}